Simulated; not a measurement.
{"film": "amorphous In–Ga–Zn oxide (In:Ga:Zn = 2:1:1)", "defect": "one added H", "method": "Plane-wave PAW DFT in VASP 6.6.1, with the potentials In_d, Ga_d_GW, Zn, O and H, at 450 eV, in a periodic amorphous cell of about 72 metal atoms, made self-consistent at the one k-point (¼, ¼, ¼). Each run begins with a rough one in PBEsol, which in a charged cell gives a BRMIX warning, as it starts from neutral atoms. Every run is a single point at a structure that r²SCAN relaxed in our DFT code, in a cell that a learned potential had quenched. A defect's structure is a minimum from a search about one site. It needn't be the lowest there, nor its charge the stable one. The cell has one defect for about 100 O, and a uniform background cancels any charge. Its O are matched to the perfect film's by the least movement, which also names any vacant site, and a distance from the defect is from the nearest of that site and its H. The O K edge is the absorption of X-rays by one O's 1s electron, in the dipole approximation, as the mean of three polarisations. The cell is made self-consistent, without spin, with a whole 1s electron or half of one taken from that O and from the cell, in the meta-GGA r²SCAN or LAK. With that density held, the empty levels are found at four special k-points. A line's energy is its level, plus the cost in total energy of the whole hole in the same functional, plus one constant for each method, which puts crystalline ZnO's highest peak at 537.6 eV, the median of seven published spectra, which span 1.1 eV. Lines are Gaussians, 1 eV wide at half height, and there are no vibrations or excitations of a second electron. Everything is for 528 to 548 eV. The edge is where the cross-section first reaches 0.25 Mb, the mean energy is weighted by it, and a peak is a maximum that stands out by 3% of the highest. An initial-state shift is the depth of r²SCAN's 1s level with no hole, less the mean in the perfect cell. For that, the levels of the half of the atoms that lie furthest from the defect are aligned with the perfect cell's. The O is the hydroxyl's, or at a vacancy the one within 4 Å whose level the vacancy changes most, up or down. It's compared with the O at the same site of the perfect film. A film's spectrum would be the mean over all its O. The initial-state shifts aren't corrected for the charged defect's periodic images or background. In, Ga and Zn count as bonded to O within 2.65, 2.35 and 2.5 Å, and to H within 2.45, 2.2 and 2.25, and H to O within 1.3.", "film's_making": "The film is modelled by 8 cubic, periodic and stoichiometric cells of 171 atoms, with no surface and no hydrogen of their own. A learned potential cooled each from a melt, at 10 K/ps from 1,900 to 700 K, at no pressure. r²SCAN relaxed the cells to zero pressure, though a cube keeps a shear stress of about 1 GPa, and aged them: it put a vacancy (neutral, and +2) or a proton at each O, or a hydride beside each metal atom, relaxed, undid that and relaxed again, and kept any form that was over 0.04 eV lower with no O–O or metal–metal bond. A wider search can still find lower ones. A sputtered or ALD film isn't made so, and its structure may differ.", "known_errors": "At three sites in r²SCAN with a whole hole, a 3×3×3 mesh in place of the four k-points changed the cross-section by 1% on average, and moved the edge and peaks by at most 0.1 eV, though a faint peak can come or go. No larger cell was tried, and no second code has repeated a spectrum.", "lab_check": "Six measured peaks of crystalline β-Ga₂O₃, In₂O₃ and Mg(OH)₂ were compared with our nearest ones. On the scale that we had fixed beforehand, from the highest peaks of ZnO and MgO, r²SCAN's with a whole hole were 1.0 eV off on average, or 30% of the peaks' spacing, which misses our bar of 15%. That matched different peaks of MgO, so after seeing the spectra we set the scale here on ZnO alone. On it the miss is 0.5 eV (15%) with a whole hole in either functional, which is no fresh test. Half a hole does as well on the oxides, but gives no separate first peak in the hydroxide. The heights weren't checked, and we found no measured spectrum of a film like these or of a defect.", "series": "O K edges: added H atoms in amorphous In–Ga–Zn oxide (In:Ga:Zn = 2:1:1)", "cell": {"name": "cell 5, site 77", "atoms_with_no_defect": "In36 Ga18 Zn18 O99", "side_Å": 13.19, "film's_density_g/cm³": 6.1}, "charge": "+1", "hydrogen_is": "a hydroxyl", "atoms_within_4_Å_of_the_defect_or_described_below,_by_their_numbers_in_this_cell,_xyz_in_Å": "H 171: 0.00 0.00 0.00; O 85: -0.65 -0.13 0.72; O 128: -0.05 -1.05 -1.88; O 122: 2.18 1.12 -0.02; Zn 67: 0.59 -1.66 1.86; In 5: -1.35 -2.12 -0.61; In 25: -1.36 1.92 1.10; Zn 59: 1.22 2.59 -0.92; Ga 38: -1.22 0.04 -2.77; O 118: 0.27 -2.99 0.56; In 27: 2.06 1.45 1.97; O 112: -2.73 -0.50 -1.69; O 130: 2.33 -0.82 2.10; O 157: 0.07 1.88 2.70; O 127: -0.33 3.29 -0.09; O 151: -0.99 1.86 -2.78; In 7: 1.62 -2.33 -2.31; O 120: -2.92 2.28 -0.39; Ga 52: 3.62 0.29 -0.85; O 125: -2.62 -2.53 0.99; O 143: 3.08 -0.78 -2.20; O 160: 0.27 -1.20 3.76; O 170: 1.92 2.22 -2.71", "O": "atom 85", "is": "a hydroxyl's O", "neighbours_(and_how_many_O_each_metal_has)": "In at 2.20 Å (5 O), Zn at 2.27 Å (4 O), In at 2.49 Å (6 O); H at 0.977 Å", "from_the_defect_Å": 0.98, "in_the_perfect_film": "Zn at 2.09 Å (4 O), In at 2.11 Å (5 O), Zn at 2.27 Å (5 O), In at 2.28 Å (6 O)", "moved_from_there_Å": 0.64, "initial-state_shift_in_r²SCAN_eV": 1.0, "of_which_the_change_from_the_perfect_film_eV": 1.11, "absorption_in_the_perfect_film": {"cross-section_in_Mb_at_every_0.5_eV_from_528_eV": {"r²SCAN, whole hole": "0.00 0.00 0.00 0.01 0.05 0.14 0.30 0.49 0.59 0.60 0.69 0.89 1.02 1.02 0.81 0.63 0.62 0.65 0.67 0.70 0.68 0.65 0.61 0.54 0.47 0.43 0.40 0.37 0.35 0.31 0.31 0.31 0.32 0.33 0.32 0.30 0.31 0.33 0.35 0.40 0.43", "r²SCAN, half a hole": "0.00 0.00 0.00 0.02 0.08 0.17 0.34 0.52 0.61 0.63 0.76 0.94 1.09 1.08 0.91 0.83 0.82 0.79 0.83 0.87 0.87 0.84 0.80 0.70 0.63 0.58 0.52 0.46 0.40 0.38 0.38 0.38 0.39 0.38 0.35 0.35 0.35 0.37 0.41 0.45 0.44", "LAK, whole hole": "0.00 0.00 0.00 0.01 0.06 0.17 0.34 0.50 0.56 0.58 0.72 0.90 1.01 1.00 0.78 0.61 0.60 0.62 0.63 0.65 0.64 0.62 0.59 0.52 0.45 0.43 0.41 0.37 0.34 0.30 0.29 0.30 0.31 0.33 0.32 0.30 0.31 0.33 0.36 0.41 0.43"}, "peaks_in_eV_(and_Mb)": {"r²SCAN, whole hole": "534.3 (1.05), 537.5 (0.70)", "r²SCAN, half a hole": "534.2 (1.11), 537.8 (0.87)", "LAK, whole hole": "534.2 (1.03), 537.5 (0.65), 544.6 (0.33)"}, "edge_eV": {"r²SCAN, whole hole": 530.88, "r²SCAN, half a hole": 530.76, "LAK, whole hole": 530.77}, "mean_energy_eV": {"r²SCAN, whole hole": 537.98, "r²SCAN, half a hole": 538.07, "LAK, whole hole": 537.95}}, "absorption_with_the_defect": {"cross-section_in_Mb_at_every_0.5_eV_from_528_eV": {"r²SCAN, whole hole": "0.00 0.00 0.00 0.00 0.00 0.00 0.00 0.02 0.09 0.19 0.34 0.48 0.58 0.76 1.09 1.27 1.17 0.99 0.98 1.06 1.12 0.98 0.80 0.70 0.59 0.51 0.47 0.42 0.39 0.35 0.33 0.31 0.27 0.24 0.26 0.32 0.37 0.38 0.38 0.37 0.38", "r²SCAN, half a hole": "0.00 0.00 0.00 0.00 0.00 0.00 0.01 0.03 0.09 0.21 0.37 0.48 0.49 0.57 0.73 0.82 0.84 0.84 0.91 1.14 1.34 1.29 1.22 1.07 0.90 0.81 0.73 0.65 0.57 0.52 0.46 0.38 0.31 0.30 0.34 0.39 0.42 0.42 0.40 0.41 0.43", "LAK, whole hole": "0.00 0.00 0.00 0.00 0.00 0.00 0.00 0.02 0.09 0.19 0.33 0.46 0.59 0.81 1.15 1.31 1.21 1.00 0.95 0.99 1.01 0.92 0.74 0.66 0.60 0.51 0.47 0.43 0.39 0.36 0.33 0.30 0.27 0.24 0.25 0.31 0.35 0.37 0.39 0.38 0.38"}, "peaks_in_eV_(and_Mb)": {"r²SCAN, whole hole": "535.5 (1.27), 537.9 (1.12)", "r²SCAN, half a hole": "538.1 (1.35)", "LAK, whole hole": "535.5 (1.31), 537.9 (1.01)"}, "edge_eV": {"r²SCAN, whole hole": 532.72, "r²SCAN, half a hole": 532.63, "LAK, whole hole": 532.75}, "mean_energy_eV": {"r²SCAN, whole hole": 538.77, "r²SCAN, half a hole": 539.36, "LAK, whole hole": 538.74}}, "change_from_the_perfect_film_eV": {"edge": {"r²SCAN, whole hole": 1.84, "r²SCAN, half a hole": 1.87, "LAK, whole hole": 1.98}, "mean energy": {"r²SCAN, whole hole": 0.79, "r²SCAN, half a hole": 1.29, "LAK, whole hole": 0.79}}, "run_times": ["r²SCAN ground state, with core levels and field gradients, in VASP, 2 runs (171 to 172 atoms): 892 to 950 s each on 16 vCPUs (AMD EPYC, Intel Xeon).", "r²SCAN single point with a core hole, and its absorption at that density, in VASP, 2 runs (171 to 172 atoms): 2,054 to 3,342 s each on 16 vCPUs (AMD EPYC, Intel Xeon).", "r²SCAN single point with half a core hole, and its absorption at that density, in VASP, 2 runs (171 to 172 atoms): 1,547 to 2,455 s each on 16 vCPUs (AMD EPYC).", "LAK single point with a core hole, and its absorption at that density, in VASP, 2 runs (171 to 172 atoms): 2,287 to 2,592 s each on 16 vCPUs (AMD EPYC, Intel Xeon).", "LAK ground state, with core levels and field gradients, in VASP, 2 runs (171 to 172 atoms): 784 to 1,103 s each on 16 vCPUs (Intel Xeon)."]}